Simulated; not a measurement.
{"formula": "Ca2Bi2O7", "space_group": "Imma", "property": "surface energy and band edges", "of": {"face": "(1 1 0)", "terminations": ["half a plane of O, with O at 0.53 Å and 2 O at 0.94 Å beneath it as cut", "half a plane of O, with O at 0.53 Å and 2 O at 0.94 Å beneath it as cut"]}, "method": {"name": "r²SCAN on a slab, with HSE06 for the band edges that are marked so", "program": "dft", "known_error": "In our tests on ten faces, ionisation energies were on average 0.4 eV off in HSE06 and 0.8 in r²SCAN, and up to 1.1 and 1.7 too low (MgO), and seven faces' affinities 0.3 and 0.4 eV off on average, and up to 0.9 and 1.2; the surface energy is untested."}, "notes": ["The band edges are the crystal's own, and leave out the face's states in the gap, which either side may hold.", "The cut leaves half of one plane on each side, and a face that ends in a whole plane can have very different values.", "The cut breaks 10.0 Ca–O (2.51 to 2.88 Å) and 6.0 Bi–O (2.07 to 2.13 Å) bonds per nm², for the two new faces together.", "The slab's two sides end in the same planes, but their atoms may lie differently, so its energy and stress are their means, and any pair of numbers has one for each.", "The slab is bare and stoichiometric. A learned potential (PET-OMat) chose its cut and starting positions, from which r²SCAN relaxed it, with its middle held. A reconstruction may have been missed."], "caution": "Some of these results are doubtful; see the notes after them.", "structure": {"cell": {"a": 7.655, "b": 10.629, "c": 7.642}, "sites": [["Ca", "4a", 0, 0, 0], ["Ca", "4c", 0.25, 0.25, 0.25], ["Bi", "4b", 0, 0, 0.5], ["Bi", "4d", 0.25, 0.25, 0.75], ["O", "4e", 0, 0.25, 0.8531], ["O", "8h", 0, 0.0971, 0.2641], ["O", "16j", 0.2177, 0.1182, 0.5525]], "relaxed_in": "r²SCAN", "starting_structure": "a guess, made by putting other elements into another crystal's structure, and relaxing or resizing it with learned potentials", "slab": {"atoms": 132, "thickness_A": 18.6, "surface_cell": {"a": 7.58, "b": 13.2, "gamma": 89.5}}}, "values": {"mean_surface_energy_J_per_m2": 0.81, "ionisation_energy_eV": [7.2, 7.21], "electron_affinity_eV": [6.19, 6.21], "ionisation_energy_hse06_eV": [7.96, 7.98], "electron_affinity_hse06_eV": [6.06, 6.08], "filled_surface_states_above_valence_top_eV": 0.44, "mean_tensile_surface_stress_averaged_over_directions_N_per_m": 3.0, "outer_atoms_move_out_from_slab_middle_A": [{"O": -0.45}, {"O": -0.48}]}, "ground_state": {"method": "r²SCAN", "program": "dft", "energy_above_hull_meV_per_atom": 0, "magnetic_order": "none"}, "notes_on_the_results": {"notes": ["Relaxing forms new Bi–O bonds of 2.20 Å in place of severed ones.", "It moves O atoms by up to 1.8 Å, so the values are of a face that has rearranged, and may no longer end as it was cut.", "The values leave out spin–orbit coupling, which takes the crystal's gap from 1.00 to 1.04 eV, and can move both band edges.", "Another cut of this face, which the learned potential puts about as low or lower, wasn't calculated to the end or failed a check.", "The remaining notes are on the crystal's structure and ground state.", "At its size, the gap in r²SCAN is typically 20 to 40% too narrow, by our tests, and can be under half the real one."]}, "run_times": {"this_property": ["The learned potential PET-OMat, first guess at the structure, which DFT may not use (22 atoms): 13 s on 4 vCPUs (AMD EPYC).", "The learned potential PET-OMat, screening and relaxations of candidate slabs, 4 runs (at most 128 atoms): from 1.7 min (1 face) to 13 min (12 faces) on 16 vCPUs, summing to 27 min.", "r²SCAN single point, 28 runs: from 15 s (44 atoms, 24 k-points) to 19 min (132 atoms, 40 k-points, cell with vacuum) on 16 vCPUs (AMD EPYC), summing to 1.8 h.", "r²SCAN single point, 4 runs: from 19 s (22 atoms, 42 k-points) to 77 s (44 atoms, 9 k-points, cell with vacuum) on 4 vCPUs (AMD EPYC), summing to 2.3 min.", "r²SCAN relaxation in a fixed cell, 6 runs (cell with vacuum): from 48 s (44 atoms, 9 k-points, 6 steps) to 9.1 min (110 atoms, 20 k-points, 9 steps) on 16 vCPUs (AMD EPYC), summing to 21 min.", "r²SCAN single point with band energies, 2 runs (bands at 17 k-points, cell with vacuum): 6.8 min (132 atoms, 12 k-points) and 10 min (110 atoms, 40 k-points) on 16 vCPUs (AMD EPYC).", "r²SCAN single point with band energies, 2 runs (22 atoms, bands at 1 k-point): 16 s (3×3×3 k-mesh) and 20 s (48 k-points) on 4 vCPUs (AMD EPYC).", "HSE06 single point with band energies (22 atoms, 48 k-points, bands at 1 k-point): 38 s on 16 vCPUs (AMD EPYC).", "HSE06 single point (88 atoms, 6 k-points, cell with vacuum): 57 min on 32 vCPUs (AMD EPYC).", "HSE06 single point (66 atoms, 6 k-points, cell with vacuum): 50 min on 16 vCPUs (AMD EPYC).", "Together these used 91 vCPU-hours.", "These runs were for 8 cuts of its faces together."]}}